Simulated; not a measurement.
{"formula": "C10H12BrNO3S", "space_group": "P2_1", "property": "effective masses", "method": {"name": "r²SCAN+rVV10 without spin–orbit coupling or phonons, as the bare bands' conductivity masses, averaged over each edge's carriers at 300 K", "program": "The DFT code and BoltzTraP2 26.3.1"}, "notes": ["A carrier's mass is the harmonic mean over directions.", "The distance to the next band is the least at one k-point, among the states within 0.1 eV of the edge.", "A density-of-states mass gives the effective density of states at 300 K, and can lie under the conductivity mass where a band isn't parabolic.", "Values are capped at 50 mₑ. A heavier mass is only rough, and the interpolation's noise can make it far too light.", "Coordinates of k are in the reciprocal axes of the conventional cell.", "The remaining notes are on the crystal's structure and ground state.", "In a crystal of molecules, the gap in r²SCAN+rVV10 was typically 35 to 45% narrower than by G₀W₀ in our tests."], "values": {"electron_mass_mₑ": 13, "electron_masses_by_direction_mₑ": {"along b": 5.6, "along a": 22, "normal to the ab plane": "over 50"}, "electron_density_of_states_mass_mₑ": 9.2, "effective_density_of_conduction_states_at_300_K_per_cm3": 7e+20, "conduction_bottom_at": "zone-boundary point k = (0, 0, 0.5)", "distance_to_the_next_conduction_band_eV": 0.0, "hole_mass_mₑ": 4.6, "hole_masses_by_direction_mₑ": {"at 2° from [10−1]": 2.5, "along b": 4.3, "at 29° from the normal to the bc plane": 43}, "hole_density_of_states_mass_mₑ": 6.9, "effective_density_of_valence_states_at_300_K_per_cm3": 4.5e+20, "valence_top_at": "zone-boundary point k = (0.5, 0, 0)", "distance_to_the_next_valence_band_eV": 0.03}, "structure": {"cell": {"a": 6.144, "b": 8.1, "c": 11.365, "beta": 94.37}, "sites": [["C", "2a", 0.0233, 0, 0.0285], ["C", "2a", 0.0319, 0.2207, 0.3025], ["C", "2a", 0.081, 0.3423, 0.4026], ["C", "2a", 0.1225, 0.0113, 0.9228], ["C", "2a", 0.1308, 0.9182, 0.1241], ["C", "2a", 0.3285, 0.9421, 0.9158], ["C", "2a", 0.3378, 0.8513, 0.1163], ["C", "2a", 0.3354, 0.053, 0.3852], ["C", "2a", 0.3702, 0.1802, 0.4827], ["C", "2a", 0.4376, 0.8628, 0.0113], ["H", "2a", -0.0169, 0.3112, 0.4763], ["H", "2a", 0.0397, 0.0714, 0.8468], ["H", "2a", 0.043, 0.4677, 0.3729], ["H", "2a", 0.143, 0.7174, 0.7211], ["H", "2a", 0.1376, 0.5522, 0.9641], ["H", "2a", 0.1175, 0.2575, 0.2252], ["H", "2a", 0.2766, 0.1466, 0.5576], ["H", "2a", 0.3783, 0.9311, 0.4196], ["H", "2a", 0.4205, 0.7896, 0.1913], ["H", "2a", 0.4388, 0.0816, 0.3133], ["H", "2a", 0.4019, 0.3101, 0.9958], ["H", "2a", 0.4566, 0.6851, 0.4876], ["O", "2a", 0.0943, 0.7525, 0.3165], ["O", "2a", 0.2202, 0.4249, 0.7628], ["O", "2a", 0.3067, 0.3409, 0.4423], ["N", "2a", 0.103, 0.0557, 0.3429], ["S", "2a", 0.0111, 0.9014, 0.2601], ["Br", "2a", 0.466, 0.9502, 0.772]], "relaxed_in": "r²SCAN+rVV10", "starting_structure": "a measured one from the Crystallography Open Database"}, "ground_state": {"method": "r²SCAN+rVV10", "program": "dft", "energy_above_hull_meV_per_atom": 282, "magnetic_order": "none"}, "notes_on_the_results": {"notes": ["Electrons, whose edge lies at the zone-boundary point k = (0, 0, 0.5): 5.59 mₑ along b, 22.5 along a and 93 normal to the ab plane, with a harmonic mean of 12.8. Their density-of-states mass, with all bands and valleys, is 9.17 mₑ. At the edge's own wavevector, the next band lies 0.30 eV higher. Among the states within 0.1 eV of the edge, that vertical distance falls to zero.", "The remaining notes are on the crystal's structure and ground state.", "Its volume ends 7% smaller than in the measured structure from which it began. The calculation leaves out thermal and zero-point expansion."], "on_the_method": {"known_error": "We have no test on crystals of molecules or on bands as narrow as its electrons' and holes', whose masses depend strongly on the functional, and whose real carriers often hop as small polarons."}}, "run_times": {"this_property": ["r²SCAN+rVV10 single point with band energies, 6 runs (56 atoms, 16 k-points): from 9 s (bands at 2 k-points) to 2.9 min (bands at 320 k-points) on 16 vCPUs, summing to 6.3 min.", "BoltzTraP2, band interpolation and Boltzmann transport (56 atoms, 6 bands, 472 irreducible k-points): 3 s on 4 vCPUs (Intel Xeon).", "Together these used 1.7 vCPU-hours."]}}